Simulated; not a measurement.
{"formula": "MgCN2", "space_group": "P6_3/mmc", "property": "point defect", "of": {"defect": "interstitial H"}, "method": {"name": "r²SCAN supercell at one k-point, searched from several starting structures in PBEsol, corrected for its size, and set against HSE06's band edges", "program": "VASP 6.6.1, with our DFT code for the band edges and the permittivity, and pydefect 0.10.1 for the correction", "known_error": "Hydrogen's levels were 0.07 eV from measured ones on average in eight semiconductors, though in wide gaps it came out deep where a shallow state is also seen; formation energies were 0.5 eV off for Schottky and Frenkel pairs, nearly all in halides, and a like calculation of neutral oxygen vacancies was 0.8 eV off."}, "notes": ["Charges from +1 to −1 were calculated, in a supercell of 72 atoms whose images lie 9.8 Å apart. There, at one mean-value k-point, away from Γ, VASP relaxed nine defect structures with PBEsol, and then, with r²SCAN, the best at each charge that the defect held. A relaxation stops, often at its first step in the second functional, once it is predicted to gain under 4 meV more in the first or 8 meV in the second, and that gain is counted. One that runs out of steps may have up to 50 meV left. The size correction (after Kumagai and Oba) uses a static permittivity of 6.0 to 12.1 by axis.", "H₂ is taken as no richer than at 1000 K and 1 bar, and all else is at 0 K.", "Only its likeliest places were calculated, so a lower one may have been missed. Only the nearest neighbours are listed, so longer bonds may be left out. HSE06 often makes so wide a gap too narrow, by a few tenths of an eV or, in the widest, by over 2 eV, so levels may lie further from one edge or both than is given, and one just inside the true gap may be missed. The edges' error also passes into the formation energies of charged states, and of those with a shallow or localised carrier.", "The remaining notes are on the crystal's structure and ground state.", "The gap in r²SCAN is typically 20 to 30% too narrow, by our tests."], "caution": "Some of these results are doubtful; see the notes after them.", "values": {"host_band_gap_eV": 4.97, "stable_charges": [1, -1], "transition_levels": [{"charges": "+1/-1", "above_valence_band_eV": 2.5, "below_conduction_band_eV": 2.47}], "formation_energy_with_fermi_level_at_valence_band_top_eV": {"+1": 0.07, "-1": 5.07}, "formation_energy_with_fermi_level_in_mid_gap_eV": 2.55, "growth_for_these_energies": {"favours_the_defect": "most", "chemical_potentials_from_elements_at_0_K_eV": {"H": -0.71}, "in_equilibrium_with": ["H₂ gas at 1000 K and 1 bar"]}}, "structure": {"cell": {"a": 3.263, "c": 9.421}, "sites": [["Mg", "2a", 0, 0, 0], ["C", "2c", "1/3", "2/3", 0.25], ["N", "4f", "1/3", "2/3", 0.1202]], "relaxed_in": "r²SCAN", "starting_structure": "a calculated one from the Alexandria database"}, "ground_state": {"method": "r²SCAN", "program": "our DFT code", "energy_above_hull_meV_per_atom": 0, "magnetic_order": "none"}, "notes_on_the_results": {"notes": ["Aligned by the mean electrostatic potential, HSE06's valence-band top lies 0.53 eV below r²SCAN's, and its conduction-band bottom 0.26 eV above r²SCAN's, whose gap is 4.18 eV with the supercell's settings. Unless it is said below, a deep level stays put while those edges move, so its depth changes by that edge's shift.", "The level (+1/−1) takes more than one electron at once (negative U), and there the charge 0 lies 0.13 eV higher with its hole self-trapped (and its self-interaction taken out).", "At a charge of +1, it has 1 N at 1.04 Å. At a charge of −1, it has 1 C at 1.12 Å.", "The following capture's numbers are only for information, and aren't settled, since one of its two states is never stable. At a charge of 0 the defect can capture an electron from the conduction-band bottom, which frees 2.60 eV. The atoms then move, by 1.4 amu^½ Å in mass-weighted distance, and give 1.11 eV to phonons, so the emission peaks at 1.49 eV. Of that relaxation, 0.42 eV is the correction for the cell's size, mostly for the ions' polarisation beyond it. The motion and its forces are only those within the cell. By the forces that set off that motion, the phonons' mean energy is 108 meV, and so the Huang–Rhys factor is 10. That makes the band 0.81 eV wide at half its height in the cold, and 0.83 eV at 300 K. The two states' parabolas cross 0.50 eV up, which is the classical barrier to capture without light. Any error in HSE06's gap passes into these energies. This capture is at the level (0/−1), 2.37 eV above the valence-band top and 2.60 eV below the conduction-band bottom. That isn't among the levels above, since the state at a charge of 0 misses being stable by 0.13 eV where it comes nearest. In that state the hole traps itself. 32% of its orbital is on one N, with 27% on another N and 20% on one H nearby. The first N's bond to C, of 1.33 Å, shortens by 0.03 Å, and its 3 bonds to Mg, of 2.05 to 2.13 Å, lengthen by 0.09 Å.", "With the Fermi level at the valence-band top, the formation energy is 2.71 eV at a charge of 0. By these runs that charge is never stable.", "Another form of this crystal is 1 meV per atom lower, so this one may be unstable to a distortion that this supercell can't hold."]}, "run_times": {"this_property": ["Our DFT code, r²SCAN single point (8 atoms, 147 k-points): 5 s on 4 vCPUs (AMD EPYC).", "Our DFT code, HSE06 single point (8 atoms, 72 k-points): 5 s on 16 vCPUs (Intel Xeon).", "Our DFT code, r²SCAN single point with band energies (8 atoms, 243 k-points, bands at 4 k-points): 3 s on 4 vCPUs (AMD EPYC).", "Our DFT code, r²SCAN DFPT Γ-point phonons, permittivity and Born charges with their ground state (8 atoms, 147 k-points, further k-points of its own for the field's response): 25 s on 4 vCPUs (AMD EPYC).", "pydefect, finite-size charge corrections, 15 runs: 2 to 3 s each on 4 vCPUs (AMD EPYC), summing to 34 s.", "Its runs, timed or not, include those on the perfect crystal, and any on an element, but not those behind its hull of competing phases."]}}